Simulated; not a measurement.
{"formula": "LaAg3Ga", "space_group": "Cm", "property": "Bader charges", "method": {"name": "r²SCAN, with Bader's analysis of the density", "program": "our DFT code", "known_error": "In our tests on over 100 crystals, our DFT code's and VASP's mean charges of an element differed by 0.01 e in the median, and by about 0.3 e at most, in perchlorates, where our DFT code's match a calculation with all the electrons."}, "notes": ["A Bader charge is not an oxidation state: in a salt it's usually smaller, and in an alloy it also counts how the atoms share the space.", "Our own script averages the atoms' charges, and gives any maximum of the density on a bond between two like atoms of a non-metal or metalloid to those atoms.", "Electrons between the atoms, as in an electride, count as an atom's unless the density has a maximum there."], "values": {"mean_charges_e": {"La": 1.55, "Ag": -0.47, "Ga": -0.14}, "mean_basin_volumes_Å3": {"La": 23.0, "Ag": 21.9, "Ga": 19.1}}, "structure": {"cell": {"a": 7.443, "b": 6.546, "c": 5.327, "beta": 123.72}, "sites": [["La", "2a", 0, 0, 0], ["Ag", "2a", 0.331, 0, 0.7781], ["Ag", "4b", 0.4975, 0.21, 0.481], ["Ga", "2a", 0.7007, 0, 0.2667]], "relaxed_in": "r²SCAN", "starting_structure": "a calculated one from the Alexandria database"}, "ground_state": {"method": "r²SCAN", "program": "our DFT code", "energy_above_hull_meV_per_atom": 78, "magnetic_order": "none"}, "run_times": {"this_property": ["Our DFT code, r²SCAN single point with Bader charges (5 atoms, 800 k-points): 46 s on 4 vCPUs (AMD EPYC)."]}}